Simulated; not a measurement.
{"formula": "Ni2IrZn3", "space_group": "P-3m1", "property": "optical response and colour of a metal", "method": {"name": "r²SCAN", "program": "dft", "known_error": "In our tests on 21 metals, its reflectance near 633 nm missed the measured one by 4 percentage points in the median, but by 19 to 28 in copper, TiN and AuAl₂, and in an earlier test by 38 in VN."}, "notes": ["The spectrum is that of independent particles, without local fields or spin–orbit coupling. The free electrons' damping isn't calculated, but taken as 0.1 eV. The transitions between bands are smeared by 0.1 eV, and their lifetimes, which would smooth peaks and dips, are left out.", "A reflectance is a flat surface's at normal incidence, and the colour is that of its mirror reflection in daylight. They and ε are means over polarisations. The film is free-standing and has that mean ε, and the sunlight is AM1.5G. The sphere is far smaller than the wavelength, and a value for a range is a mean over photon energy.", "The lowest plasmon is taken as the first energy at which ε₁ rises through zero with an ε₂ under 2, or under 5 if that zero is sharp. The strongest peak of energy loss can lie far higher. Over 8 eV ε₁ often grazes zero, so the plasmon can be many eV wide, and another zero could have counted. Its energy hasn't been tested against measurement."], "structure": {"cell": {"a": 4.116, "c": 10.083}, "sites": [["Ni", "1a", 0, 0, 0], ["Ni", "1b", 0, 0, 0.5], ["Ni", "2d", "1/3", "2/3", 0.1647], ["Ir", "2d", "1/3", "2/3", 0.671], ["Zn", "2c", 0, 0, 0.2432], ["Zn", "2d", "1/3", "2/3", 0.4177], ["Zn", "2d", "1/3", "2/3", 0.9225]], "relaxed_in": "r²SCAN", "starting_structure": "a calculated one from the Alexandria database"}, "values": {"unscreened_plasma_energy_of_free_electrons_eV": 4.7, "least_unscreened_plasma_energy_over_polarisations_eV": 4.28, "polarisation_of_plasmon_and_onset": "across c", "lowest_plasmon_eV": 14.45, "interband_onset_eV": null, "reflectance_percent": {"450 nm": 50, "550 nm": 59, "633 nm": 60, "650 nm": 61}, "permittivity_at_633_nm": {"ε1": -6.4, "ε2": 19}, "interband_ε2": {"0.5 eV": 47, "0.75 eV": 42, "1 eV": 36, "1.25 eV": 31, "1.5 eV": 28, "2 eV": 18, "3 eV": 9.8, "5 eV": 10}, "plasmonic_quality_−ε1/ε2_at_633_nm": 0.33, "colour_CIELAB": {"L*": 81, "a*": -1, "b*": 7, "C*": 7}, "sunlight_absorbed_by_an_opaque_piece_percent": 38, "daylight_through_a_10_nm_film_percent": 27, "width_of_hyperbolic_range_eV": 0.0, "absorption_of_a_small_sphere_in_water_um2_per_um3": {"400 to 700 nm": 20, "700 to 1350 nm": 4.8}, "mean_interband_ε2_from_800_to_2500_nm": 36}, "ground_state": {"method": "r²SCAN", "program": "dft", "energy_above_hull_meV_per_atom": 9, "magnetic_order": "none"}, "notes_on_the_results": {"notes": ["The free electrons' plasma energy is 4.70 eV (4.9 across c and 4.3 along c). The plasmon is given for light polarised across c, where the crystal conducts best. That polarisation's ε₁ first rises through zero at 3.63 eV, but with an ε₂ of 7.3 that is too damped to count as a plasmon. The lowest zero that is sharp, or has little loss, is the plasmon at 14.45 eV.", "Up to 8 eV, the mean ε₂ of the transitions between bands has a local peak of 10 at 4.9 eV. For light polarised across c, the ε₂ of the transitions between bands is already over 1 at 0.3 eV, the lowest energy that is looked at, so no onset is given. A clear window, in which it stays under 1 just above the plasmon, is looked for only where the plasmon lies under 5 eV.", "Between 0.5 and 5 eV, a small sphere of it in water absorbs with its most prominent peak at 3.64 eV, where its cross-section for each volume is 45 μm² per μm³ and ε is −0.57 + 7.0i for the polarisation that absorbs most. The sphere's plasmon needs ε₁ near −3.5 and a small ε₂.", "From 6.26 eV to 6.48 eV, ε₁ is negative for one polarisation and positive for another, and that is the widest of several such stretches. But to count as hyperbolic it has to be larger in size than ε₂ in both, and no such range is 0.05 eV wide. Within that stretch it comes nearest at 6.34 eV, where ε is −0.27 + 5.2i across c and 0.27 + 4.8i along c."]}, "run_times": {"this_property": ["r²SCAN single point with independent-particle optics (12 atoms, 540 k-points, 169 bands, k·p interpolation between the k-points): 3.0 min on 4 vCPUs (AMD EPYC)."]}}